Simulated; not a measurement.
{"fragment": "Ru(C2H5)", "formula": "RuC2H5", "face": "Ru(10-15)", "about": "Part of a network of reactions for the thermal atomic layer deposition of Ru on itself. The slab was cut from the crystal at rev-vdW-DF2's lattice (a = 2.711, c = 4.276 Å), and is 7.2 Å thick, with its lowest 50% of atoms held. It has narrow (0001) terraces, between steps of both close-packed sorts. In rev-vdW-DF2's tests of this slab with Cl, CO and an adatom, a finer k-mesh than the energies' moved an energy of adsorption by up to 0.01 eV (0.6%), a wider cell (where the site was the same) by 0.01 eV (0.6%), and more held layers by 0.13 eV (7.0%), where the percentages are of those energies' mean size.", "method": "Plane-wave PAW DFT. rev-vdW-DF2 made the structures and vibrations, from starts that learned potentials proposed, and r²SCAN+rVV10, optB88-vdW and RPBE are single points on those structures. optB88-vdW is close kin to rev-vdW-DF2, so their agreement shows little, and RPBE has no dispersion, so it binds large fragments too weakly. A star marks what is adsorbed. Each fragment is alone in its cell on a clean face, where a film that grows is crowded and rough. Energies are electronic, with no zero-point energy unless they say so. The slab is Ru80, with its lowest 40 atoms held, in a cell of 1.35 nm² by 25 Å, with a dipole correction. Its k-mesh is 2×2 shifted for structures and 3×3 for energies, which are extrapolated from a Gaussian smearing of 0.2 eV. Each energy had a search for lower electronic states. rev-vdW-DF2's also tested for a magnet, and the other methods have spin only where it found one. Free molecules and solids were relaxed in rev-vdW-DF2 too, in cells and meshes of their own, and each method has one cutoff for them and the slab. Atoms count as bonded within 1.22 times the sum of their covalent radii plus 0.1 Å, and hollows of different stacking aren't told apart. Wavenumbers are with the slab held still, so by the reduced mass the stretch of a bond to one of its atoms is too low, by up to about half where that atom is much the lighter.", "search": "The learned potential PET-MAD relaxed 112 starts, which were made by docking it at random sites. It then tried 64 changes to the lowest. Another learned potential relaxed 144 more starts. DFT relaxed 5 of the proposed structures.", "known_errors": ["Against 9 binding energies of H, O and small molecules on Ru, Rh and Ir, derived from measurements, the mean absolute error was 0.33 eV (29% of the mean size) in rev-vdW-DF2, 0.49 (43%) in r²SCAN+rVV10, 0.33 (29%) in optB88-vdW and 0.29 (25%) in RPBE. In rev-vdW-DF2, all of them were too strong. RPBE's error is mostly that of NH₃ and two alkanes, which it binds too weakly or not at all. In rev-vdW-DF2, 7 differences between them of over 0.2 eV (0.61 on average) were 25% off, and 100% had the right sign. So rev-vdW-DF2 missed our pass mark (0.2 eV and 25%, with differences under 50% off and 85% right in sign). Trends between faces are barely tested. No measured case had a halogen, a precursor or a large ligand, or was on Mo or a compound.", "In all 26 whole reactions that were checked against tabulated enthalpies (of metal halides, carbonyls and RuO₄), all four methods put the way from the gaseous precursor to the film too far uphill, by a mean 1.6 to 1.9 eV a molecule (47% to 57% of the mean size). Their spread doesn't show this error, and how it's shared among the steps is unknown.", "A random 75 early fragments were searched again, about three times as hard and from another seed. In rev-vdW-DF2 that found a state over 0.1 eV lower (3% of a mean formation energy) in 6 of them, by at most 0.8 eV. The larger ones among them had had about 50 to 65 starts on PET-MAD, where later ones have 112."], "first_starts_that_became_something_else_on_PET-MAD": {"Ru* + C2H5*": 3}, "formation_energy_eV": {"reaction": "Ru(solid) + 2 CH4(g) → Ru(C2H5)* + 1.5 H2(g)", "rev-vdW-DF2": 0.8, "r²SCAN+rVV10": 0.7, "optB88-vdW": 0.88, "RPBE": 1.6, "range": "0.90 eV, 90% of their mean size (0.18 eV without RPBE)", "signs": "agree"}, "in_rev-vdW-DF2": {"bonded": "Ru to 5 Ru; C to 2 Ru", "bonds_to_the_slab_Å": {"Ru1–Ru(s)": [2.47, 2.47, 2.61, 2.61, 2.62], "C2–Ru(s)": [2.37, 2.37]}, "own_bonds_Å": {"Ru1–C2": 2.19, "C2–H3": 1.13, "C2–H4": 1.13, "Ru1–C5": 2.43, "C2–C5": 1.53, "C5–H6": 1.1, "C5–H7": 1.1, "Ru1–H8": 1.99, "C5–H8": 1.16}, "bader_charge_e": -0.13, "bader_charges_e": {"Ru1": 0.12, "C2": -0.32, "H3": 0.01, "H4": 0.01, "C5": -0.02, "H6": 0.05, "H7": 0.05, "H8": -0.03}, "work_function_eV": {"clean": 4.87, "with_it": 4.27}, "d_band_centre_of_the_bonded_atoms_when_clean_eV": -1.45, "largest_move_of_a_slab_atom_Å": 0.1, "wavenumbers_cm-1": "65 115 146 169 180 197 254 261 385 599 897 911 1003 1123 1129 1282 1344 1385 1510 2365 2598 2624 2979 3045", "poses_and_their_eV_above_it_on_the_structures_mesh": [["Ru to 5 Ru; C to 2 Ru", 0.0], ["Ru to 5 Ru; C to 1 Ru; H to 1 Ru", 0.03], ["Ru to 5 Ru; C to 1 Ru; H to 1 Ru", 0.07], ["Ru to 5 Ru", 0.19]], "structure_Å": "Ru1 0.00 0.00 0.51; C2 1.76 0.19 1.80; H3 2.34 1.16 1.94; H4 2.54 -0.62 1.94; C5 0.65 0.07 2.86; H6 0.77 -0.83 3.48; H7 0.58 0.96 3.49; H8 -0.43 -0.05 2.45; Ru(s) 0.10 -1.43 -1.50; Ru(s) -0.20 1.42 -1.50; Ru(s) -2.33 -0.25 -0.67; Ru(s) 2.28 -1.10 -0.11; Ru(s) 1.99 1.57 -0.11"}, "run_times": ["a search for a fragment's poses with the learned potential PET-MAD (88 atoms): 661 s on 16 vCPUs (Intel Xeon).", "relaxations with a learned potential, and not DFT (88 atoms): 33 s on one shared H100.", "rev-vdW-DF2 relaxation of a slab, 6 runs (80 to 88 atoms): 45 to 757 s each on 16 vCPUs (AMD EPYC, Intel Xeon).", "rev-vdW-DF2 single point on a slab, with a search for lower electronic states, 4 runs (80 to 88 atoms): 31 to 951 s each on 16 vCPUs (AMD EPYC, Intel Xeon).", "r²SCAN+rVV10 single point on a slab, with a search for lower electronic states, 2 runs (80 to 88 atoms): 170 to 577 s each on 16 vCPUs (AMD EPYC, Intel Xeon).", "optB88-vdW single point on a slab, with a search for lower electronic states, 2 runs (80 to 88 atoms): 45 to 72 s each on 16 vCPUs (AMD EPYC).", "RPBE single point on a slab, with a search for lower electronic states, 2 runs (80 to 88 atoms): 39 to 96 s each on 16 vCPUs (AMD EPYC, Intel Xeon).", "rev-vdW-DF2 force constants of an adsorbate by finite differences in the DFT code, 2 runs (88 atoms): 716 to 729 s each on 16 vCPUs (AMD EPYC, Intel Xeon)."]}